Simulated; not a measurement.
{"formula": "TlPd2F8", "space_group": "C2/c", "property": "Bader charges", "method": {"name": "r²SCAN, with Bader's analysis of the density", "program": "our DFT code", "known_error": "In our tests on over 100 crystals, our DFT code's and VASP's mean charges of an element differed by 0.01 e in the median, and by about 0.3 e at most, in perchlorates, where our DFT code's match a calculation with all the electrons."}, "notes": ["Sites are numbered by element in the order of the structure's list, and are given only where an element's atoms differ by 0.05 e or more.", "A Bader charge is not an oxidation state: in a salt it's usually smaller, and in an alloy it also counts how the atoms share the space.", "Our own script averages the atoms' charges, and gives any maximum of the density on a bond between two like atoms of a non-metal or metalloid to those atoms.", "Electrons between the atoms, as in an electride, count as an atom's unless the density has a maximum there.", "The values leave out spin–orbit coupling."], "caution": "The crystal's structure or ground state is in some doubt; see the notes after the results.", "structure": {"cell": {"a": 10.563, "b": 8.993, "c": 7.802, "beta": 112.76}, "sites": [["Tl", "4e", 0, 0.1765, 0.25], ["Pd", "8f", 0.1316, 0.4982, 0.573], ["F", "8f", 0.1302, 0.2871, 0.5134], ["F", "8f", 0.136, 0.4486, 0.8259], ["F", "8f", 0.1396, 0.2918, 0.1403], ["F", "8f", 0.1486, 0.0045, 0.3126]], "relaxed_in": "r²SCAN", "starting_structure": "a calculated one from the Alexandria database"}, "values": {"mean_charges_e": {"Tl": 1.94, "Pd": 1.4, "F": -0.59}, "charges_of_unlike_sites_e": {"F1": -0.59, "F2": -0.57, "F3": -0.58, "F4": -0.62}, "mean_basin_volumes_Å3": {"Tl": 16.3, "Pd": 13.0, "F": 14.6}}, "ground_state": {"method": "r²SCAN", "program": "our DFT code", "energy_above_hull_meV_per_atom": 99, "magnetic_order": "none", "kind_of_order_is_decided_in_this_method": false}, "notes_on_the_results": {"notes": ["The basins leave out 7% of the cell, where the density is under 0.001 electrons per bohr³.", "The remaining notes are on the crystal's structure and ground state.", "The magnetic order is undecided, since the lowest states are too close to rank with confidence.", "The ground state's Fermi level lies about 0.5 eV above a gap of about 0.4 eV, with 2 electrons between them for every 22 atoms.", "In our runs, under 1% of the halogen-rich crystals that began from a measured structure were metals without moments. So the real crystal may distort, split its valences or take moments, and have a gap, though HSE06 seldom opened one in such a metal's own structure."]}, "run_times": {"this_property": ["Our DFT code, r²SCAN single point with Bader charges (22 atoms, 288 k-points): 14 s on 16 vCPUs (AMD EPYC)."]}}